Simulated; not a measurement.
{"material": "amorphous Sb₅₄Te₄₆", "family": "selector and phase-change alloys", "design": {"base": "Te", "second": "Sb", "second_percent": 54, "third": null, "third_percent": 0, "fourth": null, "fourth_percent": 0}, "nominal_atomic_percent": {"Sb": 54.0, "Te": 46.0}, "method": "One cell of this glass, which learned potentials quenched from the melt and DFT then relaxed. One cell's values scatter about the glass's. The melts were cooled under a load, which was chosen to bring six trial glasses near their measured densities. So fast a quench leaves more disorder than a real glass has, and the composition may really crystallise or unmix. VASP then calculated the cells in r²SCAN+rVV10 at one k-point, without spin. A cell counts as relaxed if no force is over 0.15 eV/Å. A learned potential proposes how the ions follow a strain or a field, and directions in which it slides are pinned. That can leave one cell's modulus a fifth too high. The moduli are Voigt's averages, an upper bound. Neighbours are counted within 0.4 Å of the sum of their covalent radii but not across four-membered rings, and their means are over the atoms. The mean bond length averages each kind of bond's median. The formation energy is from the elements' crystals and molecules, whose runs had their own cutoff and k-meshes, with no correction. The electrons' responses are plain r²SCAN's. The spectrum is of independent electrons on a finer mesh, with the empty bands raised by HSE06's shift. Tauc's line is fitted where α is 100,000 to 400,000 per cm. The index is at 1550 nm, from that spectrum alone. The index leaves out the defects' absorption, below the Tauc gap or under 0.25 eV in r²SCAN. A nearly gapless cell's index can be a fifth from the others'.", "check_against_measurements": {"summary": "Against measurements on chalcogenide films and glasses, this method's mean error, and its root-mean-square error in a change, were: density 3% low and 4% (32 cases, and 1 with no value); Young's modulus 14% low and 20% (32 cases); index 7% high and 11% (18 cases); dielectric constant κ 4% high and 24% (8 cases, and 2 with no value); Tauc gap 22% low and 29% (27 cases). Over amorphous materials of all sorts, they were 1% high and 2% for 50 bond lengths, and 1% high and 13% for 53 coordination numbers. Between like materials the Tauc gap did no better than predicting no change. There were too few cases to judge dielectric constant κ. No formation energy or thermal conductivity was compared.", "properties": {"density": {"bar": "met", "least_change_taken_as_resolved": "10%"}, "Young's modulus": {"bar": "missed, with an error in a change of 20%, against a bar of 13% and 44% for predicting no change", "least_change_taken_as_resolved": "22%"}, "refractive index": {"bar": "missed, with an error in a change of 11%, against a bar of 3.5% and 22% for predicting no change", "least_change_taken_as_resolved": "13%"}, "mean bond length": {"bar": "missed, with an error in a change of 2.7% among films, against a bar of 2% and 22% for predicting no change", "least_change_taken_as_resolved": "4%"}, "mean coordination number": {"bar": "missed, with an error in a change of 13% (15% among films), against a bar of 10% and 69% for predicting no change", "least_change_taken_as_resolved": "17%"}}, "failed": {"Tauc gap, between like materials": "an error in a change of 29%, against a bar of 9% and 24% for predicting no change"}}, "atoms_in_the_cell": {"Sb": 54, "Te": 46}, "density_g_per_cm3": 5.976, "youngs_modulus_gpa": 26.51, "mean_coordination": 2.72, "mean_bond_length_angstrom": 2.904, "formation_energy_ev_per_atom": 0.028, "refractive_index": 5.698, "tauc_gap_ev": 0.491, "bulk_modulus_gpa": 18.877, "shear_modulus_gpa": 10.471, "hse06_gap_between_levels_at_gamma_ev": 0.789, "failures": ["It gave no response to a field. The electrons didn't reach self-consistency."], "structure_from_the_learned_potential": {"cubic_cell_side_angstrom": 14.861, "positions_angstrom": {"Sb": [[8.847, 14.589, 10.251], [10.064, 0.027, 1.618], [14.084, 9.822, 14.753], [6.995, 1.992, 6.945], [5.736, 7.482, 0.403], [5.92, 14.378, 1.869], [14.149, 6.854, 3.997], [11.998, 13.552, 7.454], [9.777, 4.899, 8.391], [13.2, 3.622, 6.27], [8.4, 6.367, 0.109], [3.418, 5.328, 2.869], [11.153, 8.737, 1.41], [3.245, 10.21, 0.451], [3.828, 13.326, 3.508], [6.355, 3.331, 3.297], [1.962, 14.135, 1.413], [2.551, 1.392, 5.191], [9.924, 11.969, 8.722], [3.138, 7.284, 8.924], [3.936, 11.327, 11.254], [1.668, 13.35, 8.081], [8.104, 0.422, 14.318], [4.074, 14.079, 6.545], [10.006, 0.82, 7.838], [14.553, 1.633, 13.018], [14.716, 8.58, 10.705], [7.061, 10.78, 14.753], [3.258, 2.802, 8.727], [14.622, 5.855, 14.108], [11.245, 13.964, 11.897], [12.954, 7.137, 8.838], [1.539, 10.036, 12.99], [6.575, 8.666, 6.401], [10.21, 4.775, 3.544], [5.247, 5.287, 9.094], [13.046, 4.095, 12.431], [0.646, 12.721, 12.131], [10.798, 12.093, 1.119], [12.239, 1.219, 0.199], [2.936, 13.984, 10.821], [2.149, 9.672, 4.452], [5.566, 11.158, 7.443], [14.283, 11.417, 9.807], [3.513, 0.864, 13.083], [7.415, 7.113, 8.635], [9.479, 10.678, 5.07], [10.744, 13.3, 4.884], [13.513, 10.521, 6.718], [14.506, 4.817, 9.674], [12.85, 12.325, 3.177], [13.717, 2.771, 2.234], [5.048, 5.03, 11.968], [7.362, 8.501, 11.175]], "Te": [[4.737, 10.652, 3.66], [7.833, 5.555, 12.169], [12.771, 8.164, 12.713], [8.142, 3.475, 1.122], [11.562, 2.082, 4.57], [14.785, 0.287, 3.246], [1.447, 6.094, 11.567], [4.483, 3.38, 6.07], [1.052, 11.206, 2.026], [0.615, 12.292, 5.588], [1.649, 5.138, 7.669], [9.086, 7.554, 2.97], [4.455, 12.638, 14.427], [12.414, 9.63, 4.11], [10.214, 9.393, 7.522], [0.499, 4.249, 4.37], [12.626, 5.956, 1.625], [11.702, 6.085, 5.684], [11.6, 11.173, 10.908], [13.097, 12.446, 14.25], [2.543, 10.573, 8.859], [1.783, 7.603, 2.343], [7.965, 4.539, 5.401], [4.716, 8.127, 12.018], [1.991, 2.784, 11.591], [6.647, 11.348, 10.058], [1.044, 3.424, 0.431], [9.629, 1.753, 12.164], [5.839, 2.07, 12.189], [7.698, 12.661, 6.286], [9.379, 9.078, 13.96], [11.027, 3.686, 14.381], [11.646, 2.751, 9.056], [3.845, 1.591, 1.744], [13.534, 0.2, 10.596], [7.676, 3.279, 9.431], [7.366, 0.784, 4.022], [5.253, 0.378, 8.891], [5.769, 6.888, 3.191], [0.841, 1.483, 7.533], [10.748, 6.361, 10.645], [7.786, 11.801, 2.386], [8.396, 12.684, 13.077], [3.954, 7.597, 6.128], [3.986, 5.26, 0.086], [0.254, 8.193, 6.823]]}}, "structure_relaxed_by_dft": {"cubic_cell_side_angstrom": 15.122, "positions_angstrom": {"Sb": [[9.096, 14.838, 10.438], [10.209, 0.02, 1.597], [14.264, 10.012, 14.946], [7.088, 1.995, 7.302], [5.977, 7.519, 0.614], [6.077, 14.677, 1.941], [14.382, 7.04, 4.108], [12.079, 13.776, 7.55], [9.981, 4.969, 8.532], [13.553, 3.75, 6.417], [8.639, 6.413, 0.174], [3.58, 5.565, 3.04], [11.443, 8.758, 1.403], [3.208, 10.33, 0.35], [3.938, 13.592, 3.531], [6.565, 3.31, 3.438], [2.172, 14.556, 1.403], [2.687, 1.441, 5.266], [10.043, 12.186, 8.95], [3.186, 7.502, 9.168], [3.852, 11.468, 11.344], [1.625, 13.554, 8.08], [8.22, 0.422, 14.538], [4.098, 14.341, 6.665], [10.21, 0.859, 8.04], [14.854, 1.828, 13.282], [14.997, 8.763, 10.774], [7.164, 11.108, 15.002], [3.257, 3.014, 8.783], [14.857, 5.973, 14.256], [11.461, 14.29, 12.128], [13.196, 7.18, 8.989], [1.433, 10.215, 13.179], [6.637, 8.818, 6.646], [10.493, 4.687, 3.634], [5.249, 5.479, 9.328], [13.224, 4.155, 12.595], [0.444, 12.98, 12.207], [10.906, 12.373, 1.084], [12.486, 1.099, 0.232], [2.853, 14.1, 10.93], [2.187, 9.981, 4.37], [5.608, 11.327, 7.626], [14.319, 11.53, 9.954], [3.54, 0.727, 13.17], [7.502, 7.205, 8.838], [9.467, 10.857, 5.284], [10.696, 13.501, 5.054], [13.734, 10.692, 6.709], [14.883, 4.964, 9.864], [12.809, 12.636, 3.266], [13.986, 2.654, 2.273], [5.081, 5.227, 12.221], [7.519, 8.476, 11.495]], "Te": [[4.808, 10.896, 3.626], [7.922, 5.654, 12.439], [13.08, 8.374, 12.818], [8.389, 3.469, 1.313], [12.015, 2.034, 4.799], [0.188, 0.332, 3.308], [1.584, 6.175, 11.768], [4.666, 3.44, 6.252], [1.154, 11.424, 1.987], [0.56, 12.483, 5.563], [1.706, 5.436, 7.789], [9.405, 7.493, 2.992], [4.648, 12.625, 14.553], [12.549, 9.949, 4.132], [10.395, 9.614, 7.671], [0.479, 4.502, 4.457], [12.899, 6.273, 1.475], [11.907, 6.151, 5.746], [11.702, 11.407, 11.166], [13.323, 12.665, 14.553], [2.42, 10.875, 8.881], [1.809, 7.717, 2.422], [8.282, 4.494, 5.453], [4.838, 8.191, 12.303], [2.019, 2.678, 11.782], [6.584, 11.456, 10.283], [0.993, 3.544, 0.439], [9.759, 1.773, 12.423], [5.858, 1.945, 12.302], [7.71, 12.852, 6.484], [9.713, 8.997, 14.229], [11.267, 3.572, 14.655], [11.882, 2.845, 9.172], [4.031, 1.639, 1.614], [13.814, 0.182, 10.863], [7.845, 3.399, 9.66], [7.429, 0.717, 4.182], [5.18, 0.509, 9.034], [5.996, 7.001, 3.401], [0.924, 1.658, 7.496], [10.89, 6.509, 10.73], [7.9, 12.088, 2.393], [8.534, 12.945, 13.31], [4.007, 7.854, 6.367], [4.341, 5.224, 0.321], [0.187, 8.343, 6.787]]}}, "run_times": ["melt and quench on a learned NEP in LAMMPS, and an anneal on PET-MAD-S 1.6, 6 runs (100 atoms): 1,356 to 1,401 s each on 4 vCPUs (AMD EPYC).", "r²SCAN+rVV10 relaxation in VASP, 6 runs (100 atoms): 674 to 987 s each on 16 vCPUs (AMD EPYC).", "a step, with no result, 4 runs: 146 to 13,767 s each on 16 vCPUs (AMD EPYC).", "r²SCAN+rVV10 elastic constants in VASP, 5 runs (100 atoms): 805 to 1,894 s each on 16 vCPUs (AMD EPYC, Intel Xeon).", "HSE06 levels in VASP, 4 runs (100 atoms): 196 to 232 s each on 16 vCPUs (AMD EPYC, Intel Xeon).", "r²SCAN optical spectrum in VASP, 4 runs (100 atoms): 551 to 899 s each on 16 vCPUs (AMD EPYC, Intel Xeon).", "r²SCAN+rVV10 elastic constants in VASP, with no result: 1,271 s on 16 vCPUs (AMD EPYC)."]}